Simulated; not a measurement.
{"material": "amorphous Hf₅₄Al₄₆ oxynitride with 44% N", "family": "amorphous high-κ oxides", "design": {"base": "Hf", "second": "Al", "second_percent": 46, "third": null, "third_percent": 0, "fourth": null, "fourth_percent": 0, "nitrogen": 44}, "nominal_atomic_percent": {"Al": 18.77, "Hf": 22.03, "N": 26.05, "O": 33.15}, "method": "One cell of this glass, which learned potentials quenched from the melt and DFT then relaxed. One cell's values scatter about the glass's. Springs kept the hot anions from pairing. So fast a quench leaves more disorder than a real glass has, and the composition may really crystallise or unmix. VASP then calculated the cells in r²SCAN+rVV10 at one k-point, without spin. A cell counts as relaxed if no force is over 0.15 eV/Å. A learned potential proposes how the ions follow a strain or a field, and directions in which it slides are pinned. That can leave one cell's modulus a fifth too high. The moduli are Voigt's averages, an upper bound. Neighbours are counted within 1.32 times the cation's usual distance to its three nearest anions, and their means are over the cations. The mean bond length averages each kind of bond's median. The formation energy is from the elements' crystals and molecules, whose runs had their own cutoff and k-meshes, with no correction. The electrons' responses are plain r²SCAN's. The spectrum is of independent electrons on a finer mesh, with the empty bands raised by HSE06's shift. Tauc's line is fitted where α is 30,000 to 200,000 per cm, and no gap is given where it ends well below the cells' lowest transitions. The index is at 633 nm, from ε∞ in a finite field, with that spectrum's dispersion.", "check_against_measurements": {"summary": "Against measurements on dense films and bulk glasses of oxides and oxynitrides, this method's mean error, and its root-mean-square error in a change, were: density 1% low and 5% (45 cases); Young's modulus 18% low and 21% (29 cases); index 1% high and 3% (34 cases); dielectric constant κ 3% low and 37% (76 cases); Tauc gap 13% low and 23% (31 cases, and 1 with no value). Over amorphous materials of all sorts, they were 1% high and 2% for 50 bond lengths, and 1% high and 13% for 53 coordination numbers. No formation energy or thermal conductivity was compared.", "properties": {"density": {"bar": "met", "least_change_taken_as_resolved": "12%"}, "Young's modulus": {"bar": "missed, with an error in a change of 21% (23% among films), against a bar of 11% and 64% for predicting no change", "least_change_taken_as_resolved": "26%"}, "refractive index": {"bar": "missed, with an error in a change of 4.1% among films, against a bar of 3.5% and 19% for predicting no change", "least_change_taken_as_resolved": "7%"}, "dielectric constant κ": {"bar": "missed, with an error in a change of 37% (45% among films), against a bar of 15% and 90% for predicting no change", "least_change_taken_as_resolved": "57%"}, "Tauc gap": {"bar": "missed, with an error in a change of 23%, against a bar of 9% and 39% for predicting no change", "least_change_taken_as_resolved": "26%"}, "mean bond length": {"bar": "missed, with an error in a change of 2.7% among films, against a bar of 2% and 22% for predicting no change", "least_change_taken_as_resolved": "4%"}, "mean coordination number": {"bar": "missed, with an error in a change of 13% (15% among films), against a bar of 10% and 69% for predicting no change", "least_change_taken_as_resolved": "17%"}}}, "atoms_in_the_cell": {"Al": 19, "Hf": 21, "N": 25, "O": 33}, "density_g_per_cm3": 7.219, "youngs_modulus_gpa": 168.79, "mean_coordination": 5.175, "mean_bond_length_angstrom": 2.006, "formation_energy_ev_per_atom": -2.573, "static_dielectric_constant": 16.015, "refractive_index": 2.213, "tauc_gap_ev": 3.602, "bulk_modulus_gpa": 146.396, "shear_modulus_gpa": 64.53, "electronic_dielectric_constant": 4.659, "hse06_gap_between_levels_at_gamma_ev": 3.609, "failures": [], "structure_from_the_learned_potential": {"cubic_cell_side_angstrom": 10.59, "positions_angstrom": {"Al": [[10.023, 9.122, 8.045], [3.314, 3.647, 5.118], [1.521, 8.708, 6.54], [5.859, 6.551, 0.386], [0.798, 4.685, 3.483], [10.242, 3.336, 9.012], [5.488, 8.67, 9.288], [0.423, 0.155, 9.998], [8.17, 4.278, 1.01], [5.292, 3.495, 0.264], [3.348, 10.133, 0.918], [6.153, 0.552, 4.514], [3.331, 6.317, 6.756], [9.426, 3.887, 6.377], [10.466, 6.683, 1.193], [3.906, 4.683, 2.495], [4.394, 9.308, 6.469], [4.31, 1.938, 2.625], [3.196, 7.103, 0.445]], "Hf": [[8.126, 8.628, 5.913], [2.97, 3.773, 8.298], [8.351, 8.496, 0.17], [2.293, 7.289, 3.701], [1.287, 1.285, 6.878], [10.387, 6.477, 6.023], [2.672, 0.157, 4.346], [9.978, 2.128, 3.567], [7.523, 0.921, 1.908], [5.962, 3.512, 7.219], [7.058, 3.434, 4.003], [8.198, 1.236, 6.73], [8.292, 5.88, 8.547], [8.15, 6.97, 3.058], [8.046, 1.881, 9.771], [10.365, 9.625, 3.936], [5.559, 6.116, 4.997], [4.993, 1.148, 9.084], [1.425, 2.47, 0.623], [5.276, 8.612, 2.876], [0.943, 6.067, 9.039]], "N": [[10.19, 1.799, 10.301], [8.558, 3.914, 9.801], [4.37, 4.731, 6.261], [6.803, 1.693, 8.123], [2.7, 10.044, 6.305], [9.938, 2.307, 7.395], [6.979, 7.454, 9.563], [9.375, 0.417, 2.79], [6.654, 7.657, 1.72], [1.927, 0.49, 0.406], [2.77, 5.819, 8.351], [1.67, 9.178, 3.503], [10.311, 4.717, 4.932], [0.794, 1.003, 4.784], [4.285, 6.994, 3.749], [8.231, 2.974, 2.386], [10.205, 5.091, 7.729], [4.877, 3.484, 9.049], [8.851, 7.41, 7.285], [6.315, 1.941, 0.293], [7.568, 4.616, 6.92], [3.773, 3.159, 1.414], [1.361, 3.854, 9.649], [9.375, 7.78, 4.508], [1.873, 7.042, 5.696]], "O": [[2.181, 3.139, 6.437], [4.492, 7.381, 9.915], [1.474, 6.919, 0.274], [4.625, 7.523, 6.503], [4.842, 10.008, 4.871], [9.541, 8.107, 1.831], [6.615, 10.111, 2.998], [2.577, 4.685, 3.796], [4.135, 5.855, 1.215], [3.516, 2.102, 4.229], [0.707, 10.526, 8.247], [3.511, 8.459, 1.561], [8.66, 2.603, 5.099], [0.803, 7.865, 7.951], [4.725, 10.075, 10.325], [7.326, 5.428, 4.072], [6.203, 2.156, 5.601], [5.993, 1.817, 3.174], [3.178, 1.56, 8.247], [6.437, 4.855, 0.722], [5.137, 4.32, 3.737], [7.816, 10.426, 0.212], [3.929, 0.209, 2.474], [9.09, 5.577, 1.83], [0.917, 6.225, 2.628], [7.653, 10.553, 5.252], [6.683, 7.859, 4.641], [10.491, 9.356, 6.08], [8.541, 10.055, 7.602], [9.628, 6.642, 10.12], [5.313, 9.785, 7.893], [9.98, 9.281, 9.864], [0.683, 3.242, 2.414]]}}, "structure_relaxed_by_dft": {"cubic_cell_side_angstrom": 10.574, "positions_angstrom": {"Al": [[9.991, 9.096, 8.041], [3.3, 3.648, 5.1], [1.502, 8.696, 6.518], [5.833, 6.542, 0.393], [0.794, 4.684, 3.47], [10.221, 3.342, 9.001], [5.476, 8.658, 9.278], [0.433, 0.134, 9.997], [8.155, 4.27, 0.999], [5.288, 3.484, 0.252], [3.354, 10.101, 0.935], [6.165, 0.54, 4.502], [3.321, 6.323, 6.747], [9.414, 3.881, 6.371], [10.443, 6.692, 1.196], [3.904, 4.661, 2.491], [4.387, 9.301, 6.46], [4.317, 1.924, 2.628], [3.181, 7.087, 0.443]], "Hf": [[8.137, 8.63, 5.901], [2.956, 3.79, 8.262], [8.328, 8.47, 0.177], [2.304, 7.255, 3.677], [1.325, 1.26, 6.886], [10.381, 6.472, 6.026], [2.671, 0.149, 4.332], [9.984, 2.13, 3.57], [7.516, 0.919, 1.894], [5.938, 3.495, 7.206], [7.058, 3.434, 3.997], [8.18, 1.242, 6.704], [8.268, 5.881, 8.545], [8.133, 6.957, 3.057], [8.047, 1.856, 9.729], [10.336, 9.584, 3.876], [5.563, 6.108, 5.011], [4.968, 1.131, 9.077], [1.418, 2.466, 0.615], [5.264, 8.61, 2.885], [0.928, 6.052, 9.042]], "N": [[10.194, 1.783, 10.291], [8.55, 3.905, 9.785], [4.339, 4.721, 6.265], [6.771, 1.679, 8.105], [2.689, 10.03, 6.3], [9.899, 2.307, 7.404], [6.954, 7.443, 9.542], [9.367, 0.435, 2.771], [6.648, 7.652, 1.704], [1.945, 0.487, 0.414], [2.758, 5.834, 8.346], [1.68, 9.154, 3.498], [10.306, 4.714, 4.925], [0.789, 0.987, 4.766], [4.292, 7.003, 3.778], [8.211, 2.974, 2.376], [10.163, 5.088, 7.725], [4.845, 3.455, 9.031], [8.84, 7.421, 7.305], [6.318, 1.937, 0.273], [7.534, 4.606, 6.891], [3.782, 3.143, 1.404], [1.353, 3.872, 9.633], [9.374, 7.743, 4.504], [1.877, 7.032, 5.681]], "O": [[2.159, 3.138, 6.412], [4.476, 7.374, 9.903], [1.458, 6.927, 0.276], [4.631, 7.517, 6.519], [4.846, 9.994, 4.872], [9.537, 8.12, 1.857], [6.622, 10.093, 2.988], [2.572, 4.7, 3.784], [4.121, 5.852, 1.232], [3.5, 2.105, 4.216], [0.698, 10.498, 8.239], [3.5, 8.43, 1.576], [8.661, 2.612, 5.085], [0.786, 7.837, 7.92], [4.733, 10.049, 10.329], [7.309, 5.422, 4.055], [6.213, 2.13, 5.599], [5.996, 1.809, 3.178], [3.147, 1.555, 8.199], [6.423, 4.85, 0.705], [5.121, 4.317, 3.75], [7.827, 10.414, 0.196], [3.948, 0.188, 2.484], [9.064, 5.58, 1.815], [0.906, 6.212, 2.607], [7.689, 10.54, 5.213], [6.689, 7.855, 4.627], [10.445, 9.317, 6.055], [8.527, 10.065, 7.603], [9.589, 6.646, 10.116], [5.288, 9.788, 7.895], [9.974, 9.249, 9.862], [0.693, 3.244, 2.399]]}}, "run_times": ["melt and quench on the learned potential PET-MAD-S 1.6 (with VASP's single points, to correct its pressure), 6 runs (98 to 103 atoms): 5,519 to 7,596 s each on 4 vCPUs (AMD EPYC).", "r²SCAN+rVV10 relaxation in VASP, 6 runs (98 to 103 atoms): 243 to 568 s each on 16 vCPUs (AMD EPYC, Intel Xeon).", "r²SCAN response to a field in VASP, 4 runs (98 to 103 atoms): 1,656 to 1,847 s each on 16 vCPUs (AMD EPYC).", "r²SCAN+rVV10 force constants in VASP, 4 runs (98 to 103 atoms): 664 to 1,058 s each on 16 vCPUs (AMD EPYC).", "r²SCAN+rVV10 elastic constants in VASP, 6 runs (98 to 103 atoms): 744 to 1,427 s each on 16 vCPUs (AMD EPYC, Intel Xeon).", "HSE06 levels in VASP, 4 runs (98 to 103 atoms): 150 to 257 s each on 16 vCPUs (AMD EPYC, Intel Xeon).", "r²SCAN optical spectrum in VASP, 4 runs (98 to 103 atoms): 389 to 774 s each on 16 vCPUs (AMD EPYC, Intel Xeon)."]}